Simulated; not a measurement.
{"formula": "CrFe4Ga", "space_group": "Imma", "property": "magnetocrystalline anisotropy and orbital moments", "method": {"name": "r²SCAN with spin–orbit coupling, in the projected form, by second variation, summed by tetrahedra, without the spins' canting", "program": "dft", "known_error": "On 20 ferromagnetic metals in our tests, given their measured structures and orders, it had the measured easy direction for 16 and the anisotropy constant within a factor of two for 10, but another order can reverse its sign. r²SCAN has no unique form for spins that can tilt. On 60 random magnets with small cells, in the DFT code but with smearing, older PAW data and coarser k-meshes, the spin–orbit part in its multicollinear form, which we trust less, differed from the projected form's by a median of 21%, and had the other sign for 6."}, "notes": ["The anisotropy field is 2K/M, the magnetic hardness is √(K/μ₀M²), and the bound on the energy product is for a coercivity as large as that field.", "The anisotropy is for 0 K, and includes the dipolar energy. We haven't tested the orbital moments against measurements.", "The remaining notes are on the crystal's structure and ground state.", "r²SCAN puts the magnetic metals Cr, Fe and Co too low in energy beside many of their compounds, so one that has been made can seem unstable, most of all where that element is among its competing phases.", "r²SCAN can give a metal moments that are too large, or that the real one lacks, and can choose the wrong order."], "structure": {"cell": {"a": 4.178, "b": 8.493, "c": 8.322}, "sites": [["Cr", "4e", 0, 0.25, 0.1286], ["Fe", "8h", 0, 0.0793, 0.8776], ["Fe", "8h", 0, 0.0739, 0.3714], ["Ga", "4e", 0, 0.25, 0.6174]], "relaxed_in": "r²SCAN", "starting_structure": "a calculated one from the Alexandria database"}, "values": {"anisotropy_constant_MJ_per_m3": 0.31, "anisotropy_energy_meV_per_magnetic_atom": 0.029, "easy_axis": "b", "hard_axis": "c", "direction_is_clear_of_the_k_point_error": true, "anisotropy_field_T": 0.66, "magnetic_hardness_parameter": 0.53, "bound_on_the_energy_product_kJ_per_m3": 278, "spin_magnetisation_T": 1.18, "orbital_moments_μB": {"spins along b": {"Cr": -0.012, "Fe1": 0.059, "Fe2": 0.055}, "spins along a": {"Cr": -0.019, "Fe1": 0.055, "Fe2": 0.05}}}, "ground_state": {"method": "r²SCAN", "program": "dft", "energy_above_hull_meV_per_atom": 131, "magnetic_order": "ferrimagnetic"}, "notes_on_the_results": {"notes": ["In the calculated order, spins are parallel out to 2.48 Å, and opposed in all of the Cr–Fe2 pairs at 2.51 Å and in all of the Cr–Fe1 pairs at 2.54 Å. An element's sites are numbered as they come in the structure. The real crystal's pattern can be another.", "Spin–orbit coupling is added to the collinear state by second variation. In r²SCAN the spin moments within atomic spheres are Cr −2.50, Fe1 2.65, Fe2 2.65, Ga −0.07 μB. The magnetic atoms are taken to be those of Cr, Fe1 and Fe2.", "The easiest direction is b. Spins along a cost 0.0287 meV per magnetic atom more, and along c, the hardest, 0.0719. The barrier between the first two is K = 0.311 MJ/m³, to within about 0.037 from the k-points and how they are summed.", "In meV per magnetic atom, the energy along a less that along b is made of +0.064 from spin–orbit coupling in second variation with smearing, +0.007 from removing the smearing and −0.042 from the dipolar fields between the atoms (without a sample's shape). Half the change in each element's spin–orbit energy is Cr −0.013, Fe +0.070, Ga +0.003. That splits what two elements cause together equally between them, and would add up to the first part if second order were exact.", "Orbital moments are means over a site's atoms, projected on orthogonalised (Löwdin) atomic orbitals, in second variation, and positive where parallel to the atom's spin.", "The dipolar part is summed over the spin density of the run without spin–orbit coupling. It leaves out each atom's field on itself, taking an atom to be all the points that lie nearest to it.", "In its projected form, r²SCAN sees the spin density only along the direction that is being tested, so a tilt of the spins away from that direction has no exchange field. Symmetry lets the spins cant when they lie along some of these directions. The projected form leaves out the energy of that canting, which can exceed the whole anisotropy, and reverse its sign.", "The finest k-mesh has 3,000 points. The directions' energies are summed on it by tetrahedra, which have no smearing but converge more slowly with the k-mesh. The density, the spin and orbital moments and the elements' shares have a Gaussian smearing of 0.1 eV. The PAW data and the cutoff, of 561 eV, are the defaults of the DFT code."]}, "run_times": {"this_property": ["r²SCAN single point (12 atoms, 375 k-points, spin-polarised): 47 s on 8 vCPUs (Intel Xeon).", "NumPy and SciPy, dipolar sum over the spin density: 8 s on 8 vCPUs (Intel Xeon).", "r²SCAN single point with force-theorem magnetic anisotropy, continued from the converged state (12 atoms, 375 k-points, 3,000-point k-mesh for the non-self-consistent bands, spin-polarised): 24 min on 8 vCPUs (Intel Xeon).", "Together these used 3.3 vCPU-hours."]}}